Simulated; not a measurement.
{"formula": "GdCuOS", "space_group": "P4/nmm", "property": "electric field gradients and quadrupole couplings", "method": {"name": "r²SCAN", "program": "dft", "known_error": "In our tests on 74 crystals, none a known magnet or with a U, 83 quadrupole couplings lay typically 10% from the measured ones, but small ones can be far off, and in four salts with nearly degenerate d orbitals Fe's Mössbauer splittings were mostly 1.6 to 3 times too large."}, "notes": ["The gradients are for atoms at rest. Vzz is the tensor's principal value of largest size. A coupling is the size of eQVzz/h, for the isotope's tabulated quadrupole moment Q (Stone, IAEA, INDC(NDS)-0833, 2021).", "Spin–orbit coupling is left out, which can move the gradients at and beside Gd. In our tests it moved some heavy elements' by next to nothing, and Bi's in Bi₂Se₃ by over half.", "The gradient at Gd is less sure than the known error says: in our tests on three metals, Gd's was 0.4 to 1.6 times the measured one.", "The gradients are those of the magnetic state, whose order, uneven filling of the orbitals or slight distortion can give a site a gradient or an asymmetry that the structure's symmetry forbids. Where it makes a site's atoms differ, the largest is given. An NQR line leaves out the hyperfine field of that order, which would split it.", "The remaining notes are on the crystal's structure and ground state.", "The gap in r²SCAN is typically 20 to 30% too narrow, by our tests.", "r²SCAN can choose the wrong magnetic order, or give one to a crystal that really has none."], "values": {"sites": {"Gd": {"Vzz_1e21_V_per_m2": 11.9, "asymmetry": 0.0, "isotope": "155Gd", "quadrupole_coupling_size_MHz": 365, "highest_NQR_line_MHz": 183}, "Cu": {"Vzz_1e21_V_per_m2": 0.042, "asymmetry": 0.0, "Vzz_axis": "along c", "isotope": "63Cu", "quadrupole_coupling_size_MHz": 0.225, "highest_NQR_line_MHz": 0.112}, "O": {"Vzz_1e21_V_per_m2": 1.13, "asymmetry": 0.0, "isotope": "17O", "quadrupole_coupling_size_MHz": 0.697, "highest_NQR_line_MHz": 0.209}, "S": {"Vzz_1e21_V_per_m2": -0.69, "asymmetry": 0.0, "isotope": "33S", "quadrupole_coupling_size_MHz": 1.16, "highest_NQR_line_MHz": 0.58}}}, "structure": {"origin_choice": 2, "cell": {"a": 3.843, "c": 8.378}, "sites": [["Gd", "2c", 0.25, 0.25, 0.3589], ["Cu", "2a", 0.75, 0.25, 0], ["O", "2b", 0.75, 0.25, 0.5], ["S", "2c", 0.25, 0.25, 0.8294]], "relaxed_in": "r²SCAN", "starting_structure": "a calculated one from the Open Quantum Materials Database"}, "ground_state": {"method": "r²SCAN", "program": "dft", "energy_above_hull_meV_per_atom": 17, "magnetic_order": "antiferromagnetic"}, "notes_on_the_results": {"notes": ["By Löwdin's projections, Cu's d orbitals hold 9.82 electrons, and dxy + dx²−y² − (dxz + dyz)/2 − dz² is +0.01, with z along the axis of Vzz. These counts move charge from anions to cations, so they compare only between sites with like neighbours, and to about 0.03 electron. A positive imbalance makes Vzz more positive, but uneven p orbitals, which aren't counted, often outweigh it."]}, "run_times": {"this_property": ["r²SCAN single point with electric field gradients (8 atoms, 294 k-points, spin-polarised): 96 s on 4 vCPUs (Intel Xeon).", "r²SCAN single point (8 atoms, 294 k-points, spin-polarised): 90 s on 4 vCPUs (Intel Xeon).", "Together these used 12 vCPU-minutes."]}}